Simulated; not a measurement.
{"formula": "Rb4KBr5", "space_group": "Immm", "property": "band gap", "method": {"name": "HSE06, without phonons or spin–orbit coupling, but for the values that name the coupling", "program": "dft"}, "notes": ["The change that spin–orbit coupling makes to the gap is from HSE06 made self-consistent with it."], "values": {"band_gap_eV": 5.54, "gap_type": "direct", "valence_top_at": "Γ", "conduction_bottom_at": "Γ", "least_direct_gap_eV": 5.54, "band_gap_with_spin_orbit_eV": 5.37, "least_direct_gap_with_spin_orbit_eV": 5.37}, "structure": {"cell": {"a": 4.792, "b": 6.795, "c": 24.016}, "sites": [["Rb", "4i", 0, 0, 0.1973], ["Rb", "4i", 0, 0, 0.4004], ["K", "2a", 0, 0, 0], ["Br", "2d", 0.5, 0, 0.5], ["Br", "4j", 0.5, 0, 0.0948], ["Br", "4j", 0.5, 0, 0.2987]], "relaxed_in": "r²SCAN+rVV10", "starting_structure": "a calculated one from the Alexandria database"}, "ground_state": {"method": "r²SCAN+rVV10", "program": "dft", "energy_above_hull_meV_per_atom": 5, "band_gap_eV": 4.88, "magnetic_order": "none"}, "notes_on_the_results": {"on_the_method": {"known_error": "In our tests on ten ionic halides to which it gave 4 to 6 eV, HSE06 was 1.1 to 2.6 eV narrower than the measured band gap."}}, "run_times": {"this_property": ["HSE06 single point with band energies (10 atoms, 15 k-points, bands at 5 k-points): 19 s on 16 vCPUs (Intel Xeon).", "r²SCAN+SOC single point with band energies (10 atoms, 15 k-points, with a search for the band edges over many further k-points): 13 s on 16 vCPUs (Intel Xeon).", "HSE06+SOC single point (10 atoms, 15 k-points): 47 s on 16 vCPUs (Intel Xeon).", "r²SCAN single point, 2 runs (10 atoms): 10 s (25 k-points) and 18 s (96 k-points) on 4 vCPUs (Intel Xeon).", "r²SCAN single point with band energies (10 atoms, 25 k-points, bands at 59 k-points): 11 s on 16 vCPUs (Intel Xeon).", "r²SCAN single point with band energies (10 atoms, 25 k-points, bands at 4 k-points): 11 s on 4 vCPUs (Intel Xeon).", "Together these used 27 vCPU-minutes."]}}